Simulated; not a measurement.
{"step": "CH3CH(CH3)C(CH3)CH3* → CH3C(CH3)C(CH3)CH3* + H*", "face": "RuAl(110)", "about": "Part of a network of reactions for the thermal atomic layer deposition of RuAl on itself. The slab was cut from the crystal at rev-vdW-DF2's lattice (a = 2.993 Å), and is 6.3 Å thick, with its lowest 50% of atoms held and Al and Ru outermost. In rev-vdW-DF2 its surface energy is 42% above that of the lowest face that was tried, (100), at chemical potentials midway between those of the film's equilibria with its two neighbouring solids. In rev-vdW-DF2's tests of this slab with Cl, CO and an adatom, a finer k-mesh than the energies' moved an energy of adsorption by up to 0.007 eV (0.4%), a wider cell (where the site was the same) by 0.01 eV (0.6%), and more held layers by 0.05 eV (2.7%), where the percentages are of those energies' mean size. The clean slab has no moment in rev-vdW-DF2, but r²SCAN+rVV10 has a magnetic state that is 1 meV an atom lower, which isn't used.", "method": "Plane-wave PAW DFT in our DFT code. rev-vdW-DF2 made the structures and vibrations, from starts that learned potentials proposed, and r²SCAN+rVV10, optB88-vdW and RPBE are single points on those structures. optB88-vdW is close kin to rev-vdW-DF2, so their agreement shows little, and RPBE has no dispersion, so it binds large fragments too weakly. A star marks what is adsorbed. Each fragment is alone in its cell on a clean face, where a film that grows is crowded and rough. Energies are electronic, with no zero-point energy unless they say so. The slab is Al32Ru32, with its lowest 32 atoms held, in a cell of 1.01 nm² by 25 Å, with a dipole correction. Its k-mesh is 2×2 shifted for structures and 3×3 for energies, which are extrapolated from a Gaussian smearing of 0.2 eV. Each energy had a search for lower electronic states. rev-vdW-DF2's also tested for a magnet, and the other methods have spin only where it found one. Wavenumbers are with the slab held still, so by the reduced mass the stretch of a bond to one of its atoms is too low, by up to about half where that atom is much the lighter. Reactants and products are each at their lowest found, and apart, from runs that aren't among those timed here. Atoms count as bonded within 1.22 times the sum of their covalent radii plus 0.1 Å, and hollows of different stacking aren't told apart.", "search": "The learned potential PET-MAD began 18 scans and 40 guesses with the bonds half made, and refined the lowest, which it also tried at 24 other places. Another learned potential climbed from 32 copies of the lowest tops. DFT tried 2 of the lowest paths, and a lower one may exist. Moves between sites and conformers are taken to be faster than the step. One calculator jumped between all these structures, which is the likely cause of any warning on its trajectory's energy.", "known_errors": ["Against 15 barriers of small molecules on Ru, Rh, Ir and NiAl, derived from measurements (three are those of functionals that match molecular beams, one of them RPBE), the mean absolute error was 0.41 eV (46% of the mean size) in rev-vdW-DF2, 0.50 (55%) in r²SCAN+rVV10, 0.35 (39%) in optB88-vdW and 0.16 (18%) in RPBE. On average rev-vdW-DF2 put the 7 from the gas 0.56 eV (77%) too low, the 5 splittings on the surface 0.29 eV (31%) too low and the 3 recombinations 0.28 eV (22%) too high. In rev-vdW-DF2, 29 differences between them of over 0.2 eV (0.87 on average) were 58% off, and 86% had the right sign. So rev-vdW-DF2 missed our pass mark (0.2 eV and 25%, with differences under 50% off and 85% right in sign). RPBE met it. Trends between faces are barely tested. No measured case had a halogen, a precursor or a large ligand, or was on Mo or a silicide.", "A random 162 steps were searched again on PET-MAD alone, about three times as hard and from another seed. In rev-vdW-DF2 its top was over 0.1 eV lower (about 14% of a typical barrier) in 24, and that much higher in 11. Only 10 of the lower ones were converged saddles that lead to the products, and those were at most 0.5 eV lower.", "As a test of the program alone, VASP made r²SCAN+rVV10 single points on the same structures for 1099 steps of smaller fragments without spin. Its barriers differed from our DFT code's by a mean 0.004 eV (0.6% of their mean size), and by at most 0.03."], "outcome": "The top is a saddle that was converged on DFT's forces, with a negative curvature along its mode. DFT relaxations from its two sides gave the structures before and after it. Those could stop at 0.05 eV/Å, so either may be a shelf and no true minimum.", "top_above_the_reactants_eV": {"rev-vdW-DF2": 0.01, "r²SCAN+rVV10": 0.01, "optB88-vdW": 0.02, "RPBE": 0.03, "range": "0.02 eV, of values near zero (0.01 eV without RPBE)"}, "reaction_energy_eV": {"rev-vdW-DF2": -0.63, "r²SCAN+rVV10": -0.65, "optB88-vdW": -0.61, "RPBE": -0.51, "range": "0.14 eV, 23% of their mean size (0.04 eV without RPBE)", "signs": "agree"}, "rates": {"about": "By transition-state theory, at kT/h over the highest in free energy of the top and the two sides, with no tunnelling, diffusion or count of equivalent paths. Where two fragments meet, a constant is per site, and is to be multiplied by both coverages. The adsorbate's atoms vibrate harmonically on a rigid slab, with imaginary modes and those under 50 cm⁻¹ raised to that, which understates the entropy of what is loosely bound.", "°C": [200, 300, 400], "forward": "In every method its free energy only falls, so it's at the theory's ceiling of kT/h, about 1e13 per s.", "backward": {"rev-vdW-DF2_zero_point_change_to_the_top_eV": 0.02, "rev-vdW-DF2_prefactor_over_the_top_at_300_°C_per_s": "9.5e+12", "log10_rate_constant_per_s": {"rev-vdW-DF2": [5.4, 6.8, 7.8], "r²SCAN+rVV10": [5.2, 6.6, 7.6], "optB88-vdW": [5.6, 7.0, 7.9], "RPBE": [6.7, 7.9, 8.7], "range": [1.5, 1.3, 1.1], "range_without_RPBE": [0.4, 0.4, 0.3]}}}, "in_rev-vdW-DF2": {"apart": {"CH3CH(CH3)C(CH3)CH3*": "C to 1 Ru (×2); H to 1 Ru", "CH3C(CH3)C(CH3)CH3*": "C to 1 Ru (×2)", "H*": "H to 2 Ru"}, "along_the_path": {"before": {"eV_against_the_top_on_the_structures_mesh": -0.01, "parting_C10–H11_Å": 1.28, "bonded": "C to 1 Ru (×2); H to 1 Ru"}, "top": {"eV_against_the_top_on_the_structures_mesh": 0.0, "parting_C10–H11_Å": 1.43, "bonded": "C to 1 Ru (×2); H to 1 Ru"}, "after": {"eV_against_the_top_on_the_structures_mesh": -0.44, "parting_C10–H11_Å": 2.35, "bonded": "C to 1 Ru (×2); H to 1 Al and 2 Ru"}}, "at_the_top": {"bonds_to_the_slab_Å": {"C5–Ru(s)": [2.27], "C10–Ru(s)": [2.35], "H11–Ru(s)": [1.7]}, "own_bonds_Å": {"C1–C5": 1.52, "C5–C6": 1.53, "C5–C10": 1.47, "C10–C12": 1.53, "C10–C16": 1.52}, "bader_charge_e": -0.26, "bader_charges_e": {"C1": -0.02, "C5": -0.11, "C6": 0.01, "C10": -0.05, "C12": 0.03, "C16": 0.02}, "work_function_eV": {"clean": 4.91, "with_it": 3.95}, "d_band_centre_of_the_bonded_atoms_when_clean_eV": -0.83, "largest_move_of_a_slab_atom_Å": 0.35, "wavenumbers_cm-1": "475i 60 67 75 166 193 216 237 242 261 275 283 323 378 404 435 443 562 674 751 857 901 921 964 970 990 1027 1068 1090 1127 1190 1310 1322 1347 1356 1372 1388 1408 1419 1424 1425 1439 1451 1462 1765 2631 2875 2889 2907 2923 2933 2973 2992 3004 3008 3009 3030", "structure_Å": "C1 0.00 0.00 2.66; H2 0.35 -1.04 2.57; H3 -0.92 0.14 2.02; H4 -0.39 0.11 3.69; C5 1.14 0.98 2.38; C6 2.44 0.40 2.93; H7 2.62 -0.62 2.55; H8 2.36 0.32 4.03; H9 3.33 0.99 2.69; C10 0.90 2.40 2.62; H11 1.05 3.21 1.45; C12 1.99 3.19 3.35; H13 2.98 3.07 2.90; H14 2.04 2.86 4.41; H15 1.75 4.27 3.35; C16 -0.47 2.82 3.13; H17 -1.30 2.28 2.66; H18 -0.65 3.90 2.97; H19 -0.52 2.63 4.22; Ru(s) 1.09 1.94 0.32"}}, "run_times": ["a search for a fragment's poses with the learned potential PET-MAD (83 atoms): 856 s on 16 vCPUs (Intel Xeon).", "a search for a step's saddles with the learned potential PET-MAD (83 atoms): 1,253 s on 16 vCPUs (Intel Xeon).", "rev-vdW-DF2 search for a saddle and its ends in our DFT code, with the learned potential PET-MAD choosing the steps (83 atoms): 549 s on 16 vCPUs (AMD EPYC).", "rev-vdW-DF2 relaxation of a slab in our DFT code (64 atoms): 22 s on 16 vCPUs (AMD EPYC).", "rev-vdW-DF2 single point on a slab in our DFT code, with a search for lower electronic states, 3 runs (64 to 83 atoms): 15 to 615 s each on 16 vCPUs (AMD EPYC, Intel Xeon).", "r²SCAN+rVV10 single point on a slab in our DFT code, with a search for lower electronic states, 2 runs (64 to 83 atoms): 86 to 202 s each on 16 vCPUs (AMD EPYC, Intel Xeon).", "optB88-vdW single point on a slab in our DFT code, with a search for lower electronic states, 2 runs (64 to 83 atoms): 29 to 39 s each on 16 vCPUs (AMD EPYC).", "RPBE single point on a slab in our DFT code, with a search for lower electronic states, 2 runs (64 to 83 atoms): 24 to 104 s each on 16 vCPUs (AMD EPYC, Intel Xeon).", "searches for saddles and their ends with a learned potential, and not DFT (83 atoms): 20 s on one shared H100.", "rev-vdW-DF2 force constants of an adsorbate by finite differences in our DFT code, 4 runs (83 atoms): 351 to 721 s each on 16 vCPUs (AMD EPYC, Intel Xeon)."]}